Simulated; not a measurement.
{"formula": "C10H9BrN2O3", "space_group": "P-1", "property": "electric field gradients and quadrupole couplings", "method": {"name": "r²SCAN+rVV10", "program": "dft", "known_error": "In our tests on 74 crystals, 83 quadrupole couplings of various elements lay typically 10% from the measured ones, and within 25% four times in five, though small ones can be far off."}, "notes": ["The gradients are for atoms at rest. Vzz is the tensor's principal value of largest size. A coupling is the size of eQVzz/h, for the isotope's tabulated quadrupole moment Q (Stone, IAEA, INDC(NDS)-0833, 2021). A site's number counts its element's sites in the structure's order.", "Our tests had no ²H, and no ¹⁴N in a molecule. Where water or a CH₃, NH₃ or NH₄ group turns, a measured coupling is an average, and can be far smaller.", "The remaining notes are on the crystal's structure and ground state.", "In a crystal of molecules, the gap in r²SCAN+rVV10 was typically 35 to 45% narrower than by G₀W₀ in our tests."], "caution": "Some of these results are doubtful; see the notes after them.", "values": {"sites": {"C1": {"Vzz_1e21_V_per_m2": -2.92, "asymmetry": 0.03}, "C2": {"Vzz_1e21_V_per_m2": 2.68, "asymmetry": 0.22}, "C3": {"Vzz_1e21_V_per_m2": 2.7, "asymmetry": 0.19}, "C4": {"Vzz_1e21_V_per_m2": -0.98, "asymmetry": 0.9}, "C5": {"Vzz_1e21_V_per_m2": 5.01, "asymmetry": 0.29}, "C6": {"Vzz_1e21_V_per_m2": 2.58, "asymmetry": 0.28}, "C7": {"Vzz_1e21_V_per_m2": 0.89, "asymmetry": 0.9}, "C8": {"Vzz_1e21_V_per_m2": -3.29, "asymmetry": 0.69}, "C9": {"Vzz_1e21_V_per_m2": 2.59, "asymmetry": 0.21}, "C10": {"Vzz_1e21_V_per_m2": 3.23, "asymmetry": 0.73}, "H1": {"Vzz_1e21_V_per_m2": 2.82, "asymmetry": 0.06, "isotope": "2H", "quadrupole_coupling_size_MHz": 0.195, "highest_NQR_line_MHz": 0.149}, "H2": {"Vzz_1e21_V_per_m2": 2.76, "asymmetry": 0.03, "isotope": "2H", "quadrupole_coupling_size_MHz": 0.191, "highest_NQR_line_MHz": 0.145}, "H3": {"Vzz_1e21_V_per_m2": 2.78, "asymmetry": 0.03, "isotope": "2H", "quadrupole_coupling_size_MHz": 0.192, "highest_NQR_line_MHz": 0.145}, "H4": {"Vzz_1e21_V_per_m2": 2.84, "asymmetry": 0.03, "isotope": "2H", "quadrupole_coupling_size_MHz": 0.197, "highest_NQR_line_MHz": 0.149}, "H5": {"Vzz_1e21_V_per_m2": 2.84, "asymmetry": 0.07, "isotope": "2H", "quadrupole_coupling_size_MHz": 0.196, "highest_NQR_line_MHz": 0.151}, "H6": {"Vzz_1e21_V_per_m2": 2.83, "asymmetry": 0.06, "isotope": "2H", "quadrupole_coupling_size_MHz": 0.196, "highest_NQR_line_MHz": 0.15}, "H7": {"Vzz_1e21_V_per_m2": 2.85, "asymmetry": 0.17, "isotope": "2H", "quadrupole_coupling_size_MHz": 0.197, "highest_NQR_line_MHz": 0.156}, "H8": {"Vzz_1e21_V_per_m2": 2.89, "asymmetry": 0.06, "isotope": "2H", "quadrupole_coupling_size_MHz": 0.199, "highest_NQR_line_MHz": 0.153}, "H9": {"Vzz_1e21_V_per_m2": 2.19, "asymmetry": 0.21, "isotope": "2H", "quadrupole_coupling_size_MHz": 0.152, "highest_NQR_line_MHz": 0.122}, "O1": {"Vzz_1e21_V_per_m2": -14.8, "asymmetry": 0.06, "isotope": "17O", "quadrupole_coupling_size_MHz": 9.19, "highest_NQR_line_MHz": 2.75}, "O2": {"Vzz_1e21_V_per_m2": 11.9, "asymmetry": 0.24, "isotope": "17O", "quadrupole_coupling_size_MHz": 7.35, "highest_NQR_line_MHz": 2.18}, "O3": {"Vzz_1e21_V_per_m2": -13.9, "asymmetry": 0.22, "isotope": "17O", "quadrupole_coupling_size_MHz": 8.63, "highest_NQR_line_MHz": 2.57}, "N1": {"Vzz_1e21_V_per_m2": -12.7, "asymmetry": 0.15, "isotope": "14N", "quadrupole_coupling_size_MHz": 6.3, "highest_NQR_line_MHz": 4.96}, "N2": {"Vzz_1e21_V_per_m2": -5.81, "asymmetry": 0.9, "isotope": "14N", "quadrupole_coupling_size_MHz": 2.87, "highest_NQR_line_MHz": 2.8}, "Br": {"Vzz_1e21_V_per_m2": 74.7, "asymmetry": 0.09, "Vzz_axis": "towards a neighbouring C", "isotope": "79Br", "quadrupole_coupling_size_MHz": 558, "highest_NQR_line_MHz": 279}}}, "structure": {"cell": {"a": 6.954, "b": 6.807, "c": 11.019, "alpha": 77.06, "beta": 86.83, "gamma": 78.32}, "sites": [["C", "2i", 0.01, 0.2466, 0.0521], ["C", "2i", 0.0559, 0.7132, 0.7368], ["C", "2i", 0.0771, 0.2419, 0.1698], ["C", "2i", 0.0893, 0.7432, 0.3766], ["C", "2i", 0.1269, 0.1865, 0.6399], ["C", "2i", 0.1907, 0.7047, 0.9732], ["C", "2i", 0.2155, 0.17, 0.7596], ["C", "2i", 0.2551, 0.6635, 0.7629], ["C", "2i", 0.3232, 0.6596, 0.8801], ["C", "2i", 0.4305, 0.1083, 0.7756], ["H", "2i", 0.0023, 0.7202, 0.6451], ["H", "2i", 0.1182, 0.5813, 0.4254], ["H", "2i", 0.1408, 0.831, 0.4352], ["H", "2i", 0.1708, 0.7565, 0.2893], ["H", "2i", 0.2324, 0.1991, 0.1902], ["H", "2i", 0.2422, 0.7064, 0.0638], ["H", "2i", 0.296, 0.1533, 0.981], ["H", "2i", 0.4795, 0.6231, 0.898], ["H", "2i", 0.4381, 0.0764, 0.6097], ["O", "2i", 0.2315, 0.1444, 0.5501], ["O", "2i", 0.4662, 0.9453, 0.3199], ["O", "2i", 0.4892, 0.8954, 0.1271], ["N", "2i", 0.0914, 0.2135, 0.8493], ["N", "2i", 0.149, 0.2018, 0.9603], ["Br", "2i", 0.4413, 0.6016, 0.638]], "relaxed_in": "r²SCAN+rVV10", "starting_structure": "a measured one from the Crystallography Open Database"}, "ground_state": {"method": "r²SCAN+rVV10", "program": "dft", "energy_above_hull_meV_per_atom": 301, "magnetic_order": "none"}, "notes_on_the_results": {"notes": ["By Löwdin's projections, Br's p orbital along the axis of Vzz holds 1.20 electrons, and the two across it 1.94 each on average. These counts move charge from anions to cations, so they compare only between sites with like neighbours, and to about 0.03 electron. In our tests such counts followed large changes of a gradient, but not always those of about 10%.", "Where the asymmetry is near 1, Vzz's sign and axis say little.", "The remaining notes are on the crystal's structure and ground state.", "Its volume ends 8% smaller than in the measured structure from which it began. The calculation leaves out thermal and zero-point expansion."]}, "run_times": {"this_property": ["r²SCAN+rVV10 single point with electric field gradients (50 atoms, 90 k-points): 26 s on 16 vCPUs (Intel Xeon).", "r²SCAN+rVV10 single point (50 atoms, 90 k-points): 80 s on 16 vCPUs (Intel Xeon).", "Together these used 28 vCPU-minutes."]}}